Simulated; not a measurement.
{"formula": "C15H11Br2N3Zn", "space_group": "C2/c", "property": "effective masses", "method": {"name": "r²SCAN+rVV10 without spin–orbit coupling or phonons, as the bare bands' conductivity masses, averaged over each edge's carriers at 300 K", "program": "The DFT code and BoltzTraP2 26.3.1"}, "notes": ["A carrier's mass is the harmonic mean over directions.", "The distance to the next band is the least at one k-point, among the states within 0.1 eV of the edge.", "A density-of-states mass gives the effective density of states at 300 K, and can lie under the conductivity mass where a band isn't parabolic.", "Coordinates of k are in the reciprocal axes of the conventional cell.", "The remaining notes are on the crystal's structure and ground state.", "In a crystal of molecules, the gap in r²SCAN+rVV10 was typically 35 to 45% narrower than by G₀W₀ in our tests."], "caution": "Some of these results are doubtful; see the notes after them.", "structure": {"cell": {"a": 16.802, "b": 9.272, "c": 11.391, "beta": 127.37}, "sites": [["Zn", "4e", 0, 0.2416, 0.25], ["C", "4e", 0, 0.7212, 0.25], ["C", "8f", 0.0495, 0.0539, 0.7101], ["C", "8f", 0.0499, 0.2041, 0.7065], ["C", "8f", 0.1017, 0.0405, 0.1721], ["C", "8f", 0.1349, 0.2763, 0.1497], ["C", "8f", 0.158, 0.0117, 0.629], ["C", "8f", 0.1934, 0.2327, 0.1077], ["C", "8f", 0.2054, 0.0863, 0.0979], ["N", "4e", 0, 0.0165, 0.25], ["N", "8f", 0.0909, 0.1826, 0.1819], ["H", "4e", 0, 0.6044, 0.25], ["H", "8f", 0.0869, 0.2619, 0.6693], ["H", "8f", 0.1218, 0.3897, 0.1561], ["H", "8f", 0.164, 0.1264, 0.6174], ["H", "8f", 0.2272, 0.3137, 0.0822], ["H", "8f", 0.2508, 0.0464, 0.0665], ["Br", "8f", 0.1234, 0.3822, 0.4665]], "relaxed_in": "r²SCAN+rVV10", "starting_structure": "a measured one from the Crystallography Open Database"}, "values": {"electron_mass_mₑ": 5.6, "electron_masses_by_direction_mₑ": {"at 10° from c": 3.6, "along b": 6.5, "at 10° from the normal to the bc plane": 9.7}, "electron_density_of_states_mass_mₑ": 4.5, "effective_density_of_conduction_states_at_300_K_per_cm3": 2.4e+20, "conduction_bottom_at": "zone-boundary point k = (1, 0, 0)", "distance_to_the_next_conduction_band_eV": 0.03, "hole_mass_mₑ": 11, "hole_masses_by_direction_mₑ": {"at 19° from c": 7.4, "along b": 8.3, "at 19° from the normal to the bc plane": 44}, "hole_density_of_states_mass_mₑ": 11, "effective_density_of_valence_states_at_300_K_per_cm3": 8.6e+20, "valence_top_at": "near k = (0, 0.46, 0)", "distance_to_the_next_valence_band_eV": 0.0}, "ground_state": {"method": "r²SCAN+rVV10", "program": "dft", "energy_above_hull_meV_per_atom": 194, "magnetic_order": "none"}, "notes_on_the_results": {"notes": ["HSE06 puts the valence top at zone-boundary point k = (0.5, 0.5, 0), so the holes' masses may differ from these.", "The remaining notes are on the crystal's structure and ground state.", "Its volume ends 5% smaller than in the measured structure from which it began. The calculation leaves out thermal and zero-point expansion."], "on_the_method": {"known_error": "We have no test on crystals of molecules or on bands as narrow as its electrons' and holes', whose masses depend strongly on the functional, and whose real carriers often hop as small polarons."}}, "run_times": {"this_property": ["r²SCAN+rVV10 single point with band energies, 6 runs (64 atoms, 16 k-points): from 14 s (bands at 1 k-point) to 2.5 min (bands at 320 k-points) on 16 vCPUs, summing to 6.2 min.", "BoltzTraP2, band interpolation and Boltzmann transport (64 atoms, 16 bands, 273 irreducible k-points): 9 s on 4 vCPUs (AMD EPYC).", "Together these used 1.7 vCPU-hours."]}}